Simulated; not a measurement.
{"formula": "Rb2NpSbTe4", "space_group": "P2/m", "property": "Mössbauer parameters", "of": {"nucleus": "121Sb"}, "method": {"name": "r²SCAN+rVV10", "program": "dft", "known_error": "In our tests its isomer shifts missed 16 measured ones by 0.5 mm/s on average, and its quadrupole couplings missed 83 measured ones of various elements, three of them Sb's, by 10% in the median."}, "notes": ["The parameters are for atoms at rest. Velocities are for the γ ray of 37.13 keV. The coupling is eQVzz, for the ground level's tabulated quadrupole moment Q of −543 mb (Stone, IAEA, INDC(NDS)-0833, 2021).", "The hyperfine field rests on the calculated magnetic order, leaves out its orbital and dipolar parts, and isn't given as a value. At Sb in Pd₂MnSb it was 15% too large (Phys. Rev. C 13, OSTI 7362589).", "The isomer shift is against InSb, from the density at the nucleus by a straight line that is fitted to the measured shifts of 16 sites. In our tests that line put InSb itself at +0.47 mm/s, and not at zero. How well it ranks similar crystals hasn't been tested.", "Spin–orbit coupling is left out, which can move the gradients at and beside Np, Sb and Te. In our tests it moved some heavy elements' by next to nothing, and Bi's in Bi₂Se₃ by over half.", "The gradients are those of the magnetic state, whose order, uneven filling of the orbitals or slight distortion can give a site a gradient or an asymmetry that the structure's symmetry forbids.", "The remaining notes are on the crystal's structure and ground state.", "A partly filled 5f shell has several states in r²SCAN, and a calculation can end in one that is up to 0.1 eV per atom above the lowest, with another gap and another ranking of the magnetic orders.", "The ground state's moments on neptunium are the spins alone, without the orbital moments that spin–orbit coupling brings. The real moments on neptunium, and their order, may be quite different, or they may vanish.", "With moments on an open 5f shell, the gap in r²SCAN+rVV10 was typically one to two thirds of HSE06's in our tests, both without spin–orbit coupling, which may narrow them.", "With spin–orbit coupling a gap in r²SCAN+rVV10 is usually too narrow, so it needn't be nearer the real one than the gap without.", "r²SCAN+rVV10 can choose the wrong magnetic order, or give one to a crystal that really has none."], "structure": {"cell": {"a": 7.909, "b": 4.545, "c": 8.836, "beta": 107.16}, "sites": [["Rb", "1a", 0, 0, 0], ["Rb", "1e", 0.5, 0.5, 0], ["Np", "1f", 0, 0.5, 0.5], ["Sb", "1g", 0.5, 0, 0.5], ["Te", "2m", 0.2404, 0, 0.7053], ["Te", "2n", 0.2712, 0.5, 0.2987]], "relaxed_in": "r²SCAN+rVV10", "starting_structure": "a calculated one from the Alexandria database"}, "values": {"sites": {"Sb": {"isomer_shift_mm_per_s": -7.19, "quadrupole_coupling_mm_per_s": -1.67, "Vzz_1e21_V_per_m2": 3.82, "asymmetry": 0.79, "Vzz_axis": "along a", "contact_hyperfine_field_T": null}}}, "ground_state": {"method": "r²SCAN+rVV10", "program": "dft", "energy_above_hull_meV_per_atom": 10, "magnetic_order": "antiferromagnetic"}, "notes_on_the_results": {"notes": ["At Sb the calculation gives a contact hyperfine field of zero.", "By Löwdin's projections, Sb's valence shell holds 1.96 s and 2.57 p electrons, of which the p orbital along the axis of Vzz holds 0.83 electrons, and the two across it 0.87 each on average. These counts move charge from anions to cations, so they compare only between sites with like neighbours, and to about 0.03 electron. In our tests an imbalance of under 0.2 electron followed the gradient poorly. In a few test crystals an s electron was worth about −19 mm/s of shift, and a p electron +1."]}, "run_times": {"this_property": ["r²SCAN+rVV10 single point with electric field gradients (16 atoms, 72 k-points, spin-polarised): 11 min on 16 vCPUs (Intel Xeon).", "r²SCAN+rVV10 single point (16 atoms, 72 k-points, spin-polarised): 10 min on 16 vCPUs (Intel Xeon).", "Together these used 5.5 vCPU-hours."]}}